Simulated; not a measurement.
{"formula": "CrCoSi", "space_group": "Pnma", "property": "orbital make-up of the electronic states", "method": {"name": "r²SCAN, with Löwdin's projections of the states", "program": "our DFT code", "known_error": "In our tests on 61 crystals, our DFT code and VASP agreed within 0.05 eV on a centre and 1 point on a share nine times in ten, but another choice of orbitals often changes a share by 10 to 60% of itself, and typically moves a centre by 0.1 eV, or by 0.3 for an early metal's d and 0.7 for a metal's p."}, "notes": ["Our DFT code projects the states on free atoms' orbitals, made orthogonal by Löwdin's method, and our own script averages over energy, so counts and shares are approximate.", "A shell's centre is the mean energy of the middle 80% of its filled states, over all its element's atoms, and its marks are the means around their 10% and 90% points. Its count includes its share of the bonds, so a formally empty shell has one too.", "Energies are from the valence-band top, and states are counted down to −12 eV, or −17 for Cr 3d and Si 3p. A shell may have gaps between its marks, so its centre is a mean and needn't be a level. Weight in a distant band can pull a mark far out, and the centre too.", "The shares of the highest filled and the lowest empty state are means over any states that are degenerate with them. Those within 0.3 eV can differ, since a flatter band nearby can outweigh that state.", "The rest of the states lies in shells that aren't named, such as most elements' outer s, or in no orbital, as between the atoms. Most metals' empty p shells aren't projected on, so their neighbours' counts and shares take in part of that weight.", "The remaining notes are on the crystal's structure and ground state.", "In an intermetallic compound, boride, carbide or silicide of a transition metal, the gap in r²SCAN can be too wide as well as too narrow.", "r²SCAN can choose the wrong magnetic order, or give one to a crystal that really has none."], "structure": {"cell": {"a": 5.824, "b": 3.672, "c": 6.71}, "sites": [["Cr", "4c", 0.0205, 0.25, 0.1838], ["Co", "4c", 0.1485, 0.25, 0.5598], ["Si", "4c", 0.2715, 0.25, 0.877]], "relaxed_in": "r²SCAN", "starting_structure": "a calculated one from the Materials Project"}, "values": {"filled_shells": {"Cr 3d": {"electrons_per_atom": 5.1, "centre_eV": -2.17, "lower_mark_eV": -4.9, "upper_mark_eV": -0.7}, "Co 3d": {"electrons_per_atom": 8.0, "centre_eV": -2.12, "lower_mark_eV": -4.2, "upper_mark_eV": -0.8}, "Si 3p": {"electrons_per_atom": 3.1, "centre_eV": -4.02, "lower_mark_eV": -6.3, "upper_mark_eV": -1.4}}, "shares_within_0.3_eV_of_the_valence_band_top_percent": {"Cr 3d": 39, "Co 3d": 33, "Si 3p": 17, "the rest": 10}, "shares_within_0.3_eV_of_the_conduction_band_bottom_percent": {"Co 3d": 46, "Cr 3d": 42, "Si 3p": 9, "the rest": 4}, "shares_of_the_highest_filled_state_percent": {"Cr 3d": 52, "Si 3p": 21, "Co 3d": 20, "the rest": 6}, "shares_of_the_lowest_empty_state_percent": {"Co 3d": 62, "Cr 3d": 36, "Si 3p": 1, "the rest": 1}}, "ground_state": {"method": "r²SCAN", "program": "our DFT code", "energy_above_hull_meV_per_atom": 0, "magnetic_order": "antiferromagnetic"}, "run_times": {"this_property": ["Our DFT code, r²SCAN single point with density of states (12 atoms, 200 k-points, 1,350-point k-mesh for the density of states, spin-polarised): 67 s on 16 vCPUs (AMD EPYC)."]}}